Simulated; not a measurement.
{"formula": "ZnAl2Se4", "space_group": "I-4", "property": "point defect", "of": {"defect": "Si on Al's site", "site": ["Al", "2c", 0, 0.5, 0.25]}, "method": {"name": "HSE06 supercell at one k-point, with the atoms held where r²SCAN left them after a search in PBEsol, and corrected for its size", "program": "VASP 6.6.1, with our DFT code for the band gap and the permittivities, and pydefect 0.10.1 for the correction"}, "notes": ["Only the nearest neighbours are listed, so longer bonds may be left out.", "The remaining notes are on the crystal's structure and ground state.", "The gap in r²SCAN is typically 20 to 30% too narrow, by our tests."], "caution": "Some of these results are doubtful; see the notes after them.", "values": {"host_band_gap_eV": 3.3, "stable_charges": null, "transition_levels": [{"charges": "+1/-1", "above_valence_band_eV": null, "below_conduction_band_eV": null}]}, "structure": {"cell": {"a": 5.571, "c": 10.909}, "sites": [["Zn", "2a", 0, 0, 0], ["Al", "2b", 0, 0, 0.5], ["Al", "2c", 0, 0.5, 0.25], ["Se", "8g", 0.2385, 0.2511, 0.6313]], "relaxed_in": "r²SCAN", "starting_structure": "a measured one from the Crystallography Open Database"}, "ground_state": {"method": "r²SCAN", "program": "our DFT code", "energy_above_hull_meV_per_atom": 0, "magnetic_order": "none"}, "notes_on_the_results": {"notes": ["Charges from +1 to −3 were calculated, in a supercell of 56 atoms whose images lie 11.1 Å apart. There, at one mean-value k-point, away from Γ, VASP relaxed 19 defect structures with PBEsol, and then, with r²SCAN, the best at each charge that the defect held. A relaxation stops, often at its first step in the second functional, once it is predicted to gain under 4 meV more in the first or 8 meV in the second, and that gain is counted. One that runs out of steps may have up to 50 meV left. The size correction (after Kumagai and Oba) uses a static permittivity of 8.3 to 8.4 by axis. Of two sites it is on the one that is lowest at a charge of +1, by 0.05 eV in PBEsol. Its other charges were started only there, and on another site its levels may differ.", "VASP then ran HSE06 on five of the defect's structures and on the perfect cell, with the atoms held. Those are the states that were stable in r²SCAN or might become so, and the hybrid hasn't tested any other charge. The valence-band top is the perfect cell's highest level, moved by r²SCAN's step from its k-point to the true top, and the gap of 3.3 eV is HSE06's by our DFT code.", "As the Fermi level rises through the gap, the defect's charge seems to go from +1 to −1. (+1/−1) isn't settled: at a charge of 0, the study in r²SCAN, with self-interaction taken out, traps its electron, and the hybrid binds it less than that study does, and by under 0.6 eV if at all, on a structure from that study. Whatever that state's energy, the charges +1 and −1 cross 2.80 eV above the valence-band top and 0.50 eV below the conduction-band bottom, so the donor level is at least that deep. The charge of −1 may not be stable at all, since the state at a charge of 0 may lie lower.", "Counting from the valence-band top, the study from r²SCAN's energies, in the same gap, has (+1/0) at 2.52 eV; (0/−1) unsettled at 2.97 eV. That study's energy at a charge of 0 isn't plain r²SCAN's, whose self-interaction tends to spread a carrier. The trapped electron's energy is taken from its orbital, as calculated in the same structure without that carrier. Not all of that study's levels are settled.", "At a charge of +1, it has 4 Se at 2.31 Å, where Al had 4 Se at 2.40 Å. At a charge of −1, it has 3 Se at 2.38 to 2.42 Å and 1 Al at 2.66 Å, where Al had 4 Se at 2.40 Å (of which 1 Se is now 3.82 Å away), and lies 1.5 Å off the site.", "With self-interaction taken out, the study in r²SCAN traps an electron 0.77 eV from the conduction-band bottom, at a charge of 0. Methods can differ by half an eV or more on such a carrier, even on one structure.", "These further numbers aren't settled. A state at a charge of 0 isn't counted, since a carrier is bound less than in r²SCAN with its self-interaction taken out. If it is counted, then by HSE06's own states, at +1, 0, −1 and −2, the metastable (+1/0) lies 0.40 eV below the conduction-band bottom.", "HSE06 often makes so wide a gap too narrow, by a few tenths of an eV or, in the widest, by over 2 eV, so levels may lie further from one edge or both than is given, and one just inside the true gap may be missed.", "The remaining notes are on the crystal's structure and ground state.", "Only estimates put some other structures of this formula higher, so one may still be lower. They rest partly on a stored DFT result in our DFT code's r²SCAN+rVV10, shifted by a fit to the scale of our DFT code's r²SCAN, and partly on a structure that a learned potential relaxed, and DFT didn't."], "on_the_method": {"known_error": "Twenty donors' levels were 0.13 eV from measured ones on average, but the eight deeper than 0.1 eV were 0.3 off and the worst 1.2."}}, "run_times": {"this_property": ["Our DFT code, r²SCAN single point (7 atoms, 4×4×4 k-mesh): 7 s on 4 vCPUs (Intel Xeon 6975P-C).", "Our DFT code, HSE06 single point with band energies (7 atoms, 4×4×4 k-mesh, bands at 2 k-points): 39 s on 16 vCPUs (Intel Xeon).", "Our DFT code, r²SCAN single point with band energies (7 atoms, 128 k-points, bands at 4 k-points): 8 s on 4 vCPUs (Intel Xeon 6975P-C).", "Our DFT code, r²SCAN DFPT Γ-point phonons, permittivity and Born charges with their ground state (7 atoms, 5×5×5 k-mesh, further k-points of its own for the field's response): 28 s on 16 vCPUs (AMD EPYC).", "pydefect, finite-size charge corrections, 27 runs: 1 to 4 s each on 4 vCPUs (AMD EPYC), summing to 62 s.", "Its runs, timed or not, include those on the perfect crystal, and the semilocal search for the defect's structures."]}}